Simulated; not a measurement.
{"formula": "PrB6", "space_group": "Pm-3m", "property": "relaxed structure and ground state", "method": {"name": "BLYP", "program": "our DFT code", "in_general": "The crystal is relaxed with density functional theory in our DFT code, a plane-wave PAW code, using BLYP, a GGA functional, with spin. DFT starts from a learned potential's guess (PET-MAD or PET-OMat) where that lies near the starting structure, and from the starting structure too where the guess goes far. A few collinear magnetic orders are tried wherever a moment survives, and the relaxation keeps the starting symmetry unless such an order lowers it. All this is at 0 K, for perfectly ordered crystals, without zero-point energy, spin–orbit coupling, a Hubbard U or long-range dispersion forces.", "caveats": ["Holding 4f in the core can leave false steps in formation energy against La and Lu, which keep it in the valence. We haven't measured them in BLYP. A frozen 4f shell overstates the lanthanides' contraction. In our r²SCAN tests against measured cells, insulators' volumes were typically 2% too large with Pr or Nd and 1 to 2% too small with Dy to Tm, against 0.5% too large with Y, La or Lu.", "Our PAW files hold the 4f electrons of Pr in the core, as those of a trivalent ion, so its 4f moments and levels are left out unless a method treats that shell by name."]}, "notes": ["Pr is calculated as trivalent, with its 4f electrons held in the core, so their moment and levels are left out. Its PAW file is pslibrary's, regenerated by Quantum ESPRESSO 7.5's atomic code with an added f projector that was set by agreement with VASP.", "Holding 4f in the core can leave false steps in formation energy against La and Lu, which keep it in the valence. We haven't measured them in BLYP. A frozen 4f shell overstates the lanthanides' contraction. In our r²SCAN tests against measured cells, insulators' volumes were typically 2% too large with Pr or Nd and 1 to 2% too small with Dy to Tm, against 0.5% too large with Y, La or Lu."], "values": {"volume_Å3_per_atom": 10.41, "density_g_per_cm3": 4.69, "formation_energy_eV_per_atom": -0.478, "band_gap_eV": 0.0, "magnetic_order_without_4f_moments": "none"}, "structure": {"cell": {"a": 4.176}, "sites": [["Pr", "1a", 0, 0, 0], ["B", "6f", 0.2002, 0.5, 0.5]], "relaxed_in": "BLYP", "starting_structure": "a measured one from the Crystallography Open Database", "before_relaxation": {"space_group": "Pm-3m", "cell": {"a": 4.121}, "sites": [["Pr", "1a", 0, 0, 0], ["B", "6f", 0.207, 0.5, 0.5]]}}, "measured": ["Measured at an unlisted temperature: a = 4.121 Å (Wyckoff, The Structure of Crystals, supplement to the second edition, 1935; COD 5910067). Cells that old were often given in kX units, and so may be 0.2% too short. The relaxed volume is 4.1% larger. In the measured cell, the relaxed fractional coordinates put every atom within 0.03 Å of its measured place."], "notes_on_the_results": {"notes": ["Relaxed PrB₆: space group Pm-3m, 7 atoms in the primitive cell, 10.41 Å³ per atom, 4.69 g/cm³", "Neighbours: Pr has 24 B at 3.07 Å. B has 5 B (1 at 1.67 and 4 at 1.77 Å) and 4 Pr at 3.07 Å.", "Formation energy: −0.478 eV per atom, from double hcp Pr (space group P6_3/mmc) and α-rhombohedral B (space group R-3m).", "Magnetism: no moments survive from a start with parallel spins. Pr's 4f moment is left out, since its 4f electrons are held in the core.", "Band gap (BLYP): none, so it is a metal. The density of states at the Fermi level, averaged over about 0.1 eV, is 0.11 per eV per atom."]}, "run_times": {"this_calculation": ["Our DFT code, BLYP single point, 4 runs (7 atoms): from 2 s (128 k-points, spin-polarised) to 2 s (500 k-points, light settings) on 4 vCPUs (AMD EPYC), summing to 8 s.", "Our DFT code, BLYP relaxation (7 atoms, 9×9×9 k-mesh, 5 steps): 6 s on 4 vCPUs (AMD EPYC).", "Our DFT code, BLYP single point with band energies (7 atoms, 686 k-points, bands at 118 k-points): 2 s on 4 vCPUs (AMD EPYC).", "Together these used 64 vCPU-seconds."]}}